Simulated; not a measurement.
{"formula": "C30H22F10N2O4", "space_group": "P-1", "property": "spin–orbit splittings at the band edges", "method": {"name": "r²SCAN with spin–orbit coupling", "program": "dft", "known_error": "In our tests on 11 semiconductors with no atom heavier than tellurium, r²SCAN's split-off energies were typically 5% under the measured ones (in Carrier and Wei, arXiv:cond-mat/0403409), while its gaps are usually too narrow, and its spin splittings have had only one test against measurement (Sakano et al., arXiv:1205.3005)."}, "notes": ["The bands, and so the gap, were made self-consistent with spin–orbit coupling, with no atom moved.", "The crystal has an inversion, which with time reversal keeps every level twofold, so no band's spins are split.", "Coordinates of k are in the reciprocal axes of the conventional cell.", "The remaining notes are on the crystal's structure and ground state.", "In a crystal of molecules, the gap in r²SCAN+rVV10 was typically 35 to 45% narrower than by G₀W₀ in our tests."], "values": {"r²SCAN_gap_without_the_coupling_eV": 2.79, "r²SCAN_gap_with_the_coupling_eV": 2.8, "valence_top_at": "near k = (0.33, 0, −0.67)", "conduction_bottom_at": "near k = (0.33, 0, −0.67)", "valence_spin_splitting_meV": 0, "valence_spin_splitting_coefficient_α_eV_Å": 0, "conduction_spin_splitting_meV": 0, "conduction_spin_splitting_coefficient_α_eV_Å": 0}, "structure": {"cell": {"a": 6.904, "b": 7.102, "c": 13.941, "alpha": 92.09, "beta": 105.03, "gamma": 90.39}, "sites": [["C", "2i", 0.0243, 0.0131, 0.0566], ["C", "2i", 0.1574, 0.1549, 0.2694], ["C", "2i", 0.1723, 0.2559, 0.1877], ["C", "2i", 0.2116, 0.4882, 0.7586], ["C", "2i", 0.1996, 0.1327, 0.4525], ["C", "2i", 0.2167, 0.24, 0.3643], ["C", "2i", 0.2372, 0.6123, 0.6884], ["C", "2i", 0.247, 0.4411, 0.2], ["C", "2i", 0.2575, 0.5405, 0.8594], ["C", "2i", 0.2908, 0.4244, 0.3759], ["C", "2i", 0.3076, 0.5262, 0.2945], ["C", "2i", 0.3115, 0.7929, 0.7176], ["C", "2i", 0.3327, 0.7226, 0.8873], ["C", "2i", 0.3595, 0.8476, 0.8175], ["C", "2i", 0.3917, 0.723, 0.3098], ["H", "2i", 0.0963, 0.0133, 0.259], ["H", "2i", 0.0972, 0.0118, 0.4304], ["H", "2i", 0.1306, 0.2666, 0.0364], ["H", "2i", 0.1566, 0.3086, 0.8987], ["H", "2i", 0.1467, 0.2223, 0.5054], ["H", "2i", 0.2571, 0.5182, 0.1355], ["H", "2i", 0.3298, 0.8037, 0.3628], ["H", "2i", 0.3336, 0.4921, 0.4496], ["H", "2i", 0.3606, 0.7967, 0.2406], ["H", "2i", 0.3457, 0.0797, 0.4922], ["H", "2i", 0.4458, 0.2766, 0.6593], ["O", "2i", 0.0156, 0.11, 0.891], ["O", "2i", 0.2265, 0.4266, 0.9287], ["N", "2i", 0.1116, 0.1805, 0.0897], ["F", "2i", 0.1364, 0.3148, 0.7292], ["F", "2i", 0.1885, 0.5586, 0.5923], ["F", "2i", 0.3337, 0.9133, 0.6498], ["F", "2i", 0.3724, 0.7806, 0.9829], ["F", "2i", 0.4303, 1.0212, 0.8467]], "relaxed_in": "r²SCAN+rVV10", "starting_structure": "a measured one from the Crystallography Open Database"}, "ground_state": {"method": "r²SCAN+rVV10", "program": "dft", "energy_above_hull_meV_per_atom": 320, "magnetic_order": "none"}, "notes_on_the_results": {"notes": ["Without the coupling, neither edge is a threefold level that lies clear of the other bands, so no split-off energy is given.", "The remaining notes are on the crystal's structure and ground state.", "Its volume ends 7% smaller than in the measured structure from which it began. The calculation leaves out thermal and zero-point expansion."]}, "run_times": {"this_property": ["r²SCAN single point, 2 runs (68 atoms): 9 s (18 k-points) and 24 s (72 k-points) on 16 vCPUs (AMD EPYC).", "r²SCAN single point with band energies, 2 runs (68 atoms, 18 k-points): 49 s (bands at 95 k-points) and 67 s (bands at 58 k-points) on 16 vCPUs (Intel Xeon).", "r²SCAN+SOC single point with band energies (68 atoms, 18 k-points, with a search for the band edges over many further k-points): 75 s on 16 vCPUs (Intel Xeon).", "Together these used 60 vCPU-minutes."]}}